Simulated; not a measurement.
{"formula": "SrRuIrP2", "space_group": "I-4m2", "property": "optical response and colour of a metal", "method": {"name": "r²SCAN", "program": "dft", "known_error": "In our tests on 21 metals, its reflectance near 633 nm missed the measured one by 4 percentage points in the median, but by 19 to 28 in copper, TiN and AuAl₂, and in an earlier test by 38 in VN."}, "notes": ["The spectrum is that of independent particles, without local fields or spin–orbit coupling. The free electrons' damping isn't calculated, but taken as 0.1 eV. The transitions between bands are smeared by 0.1 eV, and their lifetimes, which would smooth peaks and dips, are left out.", "A reflectance is a flat surface's at normal incidence, and the colour is that of its mirror reflection in daylight. They and ε are means over polarisations. The film is free-standing and has that mean ε, and the sunlight is AM1.5G. The sphere is far smaller than the wavelength, and a value for a range is a mean over photon energy. The dip is the lowest clear local minimum from 390 to 750 nm, and its place is only rough.", "The lowest plasmon is taken as the first energy at which ε₁ rises through zero with an ε₂ under 2, or under 5 if that zero is sharp. The strongest peak of energy loss can lie far higher."], "structure": {"cell": {"a": 3.987, "c": 11.756}, "sites": [["Sr", "2a", 0, 0, 0], ["Ru", "2c", 0, 0.5, 0.25], ["Ir", "2d", 0, 0.5, 0.75], ["P", "4e", 0, 0, 0.3528]], "relaxed_in": "r²SCAN", "starting_structure": "a calculated one from the Alexandria database"}, "values": {"unscreened_plasma_energy_of_free_electrons_eV": 3.6, "least_unscreened_plasma_energy_over_polarisations_eV": 2.26, "polarisation_of_plasmon_and_onset": "across c", "lowest_plasmon_eV": 0.92, "interband_onset_eV": null, "width_of_clear_window_above_plasmon_eV": 0.0, "reflectance_percent": {"450 nm": 36, "550 nm": 42, "633 nm": 46, "650 nm": 48}, "permittivity_at_633_nm": {"ε1": 3.8, "ε2": 15}, "dip_in_reflectance": {"wavelength_nm": 470, "reflectance_percent": 35}, "interband_ε2": {"0.5 eV": 14, "0.75 eV": 6.8, "1 eV": 10, "1.25 eV": 9.5, "1.5 eV": 12, "2 eV": 14, "3 eV": 11, "5 eV": 6.5}, "colour_CIELAB": {"L*": 71, "a*": 1, "b*": 7, "C*": 7}, "sunlight_absorbed_by_an_opaque_piece_percent": 56, "daylight_through_a_10_nm_film_percent": 34, "width_of_hyperbolic_range_eV": 0.0, "absorption_of_a_small_sphere_in_water_um2_per_um3": {"400 to 700 nm": 16, "700 to 1350 nm": 5.7}, "mean_interband_ε2_from_800_to_2500_nm": 9.6}, "ground_state": {"method": "r²SCAN", "program": "dft", "energy_above_hull_meV_per_atom": 17, "magnetic_order": "none"}, "notes_on_the_results": {"notes": ["The free electrons' plasma energy is 3.60 eV (4.1 across c and 2.3 along c). The plasmon is given for light polarised across c, where the crystal conducts best. With the transitions between bands, the lowest plasmon lies at 0.92 eV, where that polarisation's ε₁ rises through zero and ε₂, with the free electrons' part, is 4.6. With such a loss a zero counts only if its width is under a fifth of its energy, and this one's width is 0.17 eV, which depends on the assumed damping. By axis, the lowest plasmons are: 0.92 eV across c and none under 8 eV (a zero at 0.70 eV is too damped) along c.", "Up to 8 eV, the mean ε₂ of the transitions between bands has local peaks of 19 at 1.8 eV and 9.4 at 5.3 eV. For light polarised across c, the ε₂ of the transitions between bands is already over 1 at 0.3 eV, the lowest energy that is looked at, so no onset is given. It is over 1 at the plasmon, so no clear window, in which it would stay under 1, opens there.", "At 633 nm, by axis, ε is 6.7 + 18i across c and −2.0 + 8.5i along c.", "Between 0.5 and 5 eV, a small sphere of it in water absorbs with its most prominent peak at 4.60 eV, where its cross-section for each volume is 47 μm² per μm³ and ε is −0.44 + 6.3i for the polarisation that absorbs most. The sphere's plasmon needs ε₁ near −3.5 and a small ε₂.", "From 5.34 eV to 6.91 eV, ε₁ is negative for one polarisation and positive for another, and that is the widest of several such stretches. But to count as hyperbolic it has to be larger in size than ε₂ in both, and no such range is 0.05 eV wide. Within that stretch it comes nearest at 5.60 eV, where ε is −1.6 + 7.6i across c and 6.6 + 7.2i along c."]}, "run_times": {"this_property": ["r²SCAN single point with independent-particle optics (5 atoms, 800 k-points, 400-point k-mesh for the optics, 71 bands, k·p interpolation between the k-points): 44 s on 4 vCPUs (AMD EPYC)."]}}